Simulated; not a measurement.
{"what": "The least recoil energy that knocks Al off a surface, as in sputtering and in the ion step of plasma atomic layer etching", "surface": "bare AlN(10-10)", "kick": "It's given to the Al atom, 25° from the outward normal, towards one azimuth that was drawn at random from those with no atom straight ahead.", "series": "Other records change the material, its ending, the modifier, its coverage, the kicked atoms or the angle.", "method": "Born–Oppenheimer molecular dynamics in plane-wave PAW DFT, with r²SCAN in VASP, a cutoff of 400 eV and no dipole correction. It has Γ alone, Gaussian smearing of 0.08 eV, whose free energy it follows, and the PAW files Al and N.", "search": "The kicked atoms are given one common velocity, and the rest start still, at 0 K. Velocity Verlet moves them on VASP's forces, with no thermostat and a time step that keeps each move under about 0.1 Å. As bonds stretch, the electrons are solved again from spin-polarised starts, and a lower state is taken. A trial near the threshold then goes back to about where that state became the lower. The energy that it still gains is added to the outward motion of the kicked atoms and their ligands. A trial ends once the leading atom has turned back, or has come clear, with whatever it carries, by 2.5 Å more than the covalent radii's sum and at least 4 Å, or by 0.8 Å less once it's over the whole slab and pulled by under 0.2 eV/Å. One that does neither in 1.6 ps or 700 steps, or that nears the slab's next image, counts as not leaving. One that is clear counts as leaving if it has energy to spare. That is its kinetic energy along the normal, less the binding that remains and the numerical drift of the total energy, of which a hot molecule, or one with atoms that weren't kicked, is charged only its rise's share. The binding comes from the slab and the fragment calculated apart, each neutral and as it stands. Kicks are tried until one that takes it off and one that doesn't lie within 6%. That assumes that a stronger kick never does less, which can fail where the atom runs into others or can take them with it. Where that seemed likely, a weaker kick was tried too.", "limits": "This is one site and one direction, and counts only the first flight. What leaves is taken to be neutral, and the electrons stay in their lowest state that was found. Their total spin is free to change, which a real flight may be too quick for, and would then cost more. There are no vibrations, which would spread the threshold, and no spin–orbit coupling, which would lower it for a heavy open-shell atom. It isn't the ion energy at which sputtering begins, since an ion passes on only part of its energy, and that has to be turned outwards.", "check_against_measurements": "Three thresholds in r²SCAN were checked against electron-beam damage. A threshold's largest part is the energy to free an atom, which was checked by 24 elements' cohesive energies, without zero-point or spin–orbit terms. In r²SCAN those are a mean of 0.36 eV (6%) off, and the differences between elements 0.51 eV (25%), of which 94% have the right sign. The three thresholds meet the marks that were set beforehand, and those differences miss theirs, of 20%. Neither check has a surface of this sort, so it's unchecked.", "slab": "Al₄₈N₄₈, over 93 Å². The slab was cut from the bulk crystal, with 4 bilayers and a bare, relaxed back. The lowest 2 are held. Its lattice is r²SCAN+rVV10's, from our DFT code. Its free atoms were relaxed in r²SCAN in VASP, to a largest force of 0.03 eV/Å.", "threshold_in_r²SCAN": {"eV": 15.1, "between_eV": [14.7, 15.51], "found": "where the spare energy vanishes, by interpolation", "the_Al_leaves_just_above_it_as": "Al", "ratio_to_the_frozen_removal_energy": 1.29, "note": "After a kick of 14.7 eV, Al comes clear, but too slowly along the normal to get away. It then still has 1.5 eV of sideways motion, and wasn't followed further, so it might bounce off, and a kick under this threshold remove it in the end."}, "the_kicked_atoms": {"about": "In r²SCAN, before the kick. Bonds are judged by distance, up to 1.25 times the covalent radii's sum, but none is counted between a compound's cations, and only one for an H on a non-metal. Bader's charges scatter by about 0.1 e between like atoms.", "kicked_mass_Da": 27.0, "depth_of_the_Al_under_the_highest_atom_Å": 0.21, "bonds_to_the_rest_Å": {"Al–N": [1.76, 1.83, 1.83]}, "Bader_charges_e": {"the_kicked_Al": 2.32, "mean_of_the_atoms_that_hold_it": {"N": -2.37}}, "the_slab's_gap_on_these_k_points_eV": 3.16}, "frozen_removal_energy": {"about": "The energy to take the kicked atoms far away with every atom frozen, theirs and the slab's, as single points on the r²SCAN structure. The slab and the free atoms are each neutral, and each the lowest that a few starting spins led to. The other methods start from r²SCAN's electronic states, and only rVV10 has long-range dispersion. Nothing relaxes, so it's more than a desorption energy.", "eV": {"r²SCAN": 11.73, "r²SCAN+rVV10": 11.9, "PBEsol": 11.94, "RPBE": 10.6, "HSE06": 11.79}, "the_methods": "agree that it costs energy", "spread_eV": 1.34, "spread_%_of_r²SCAN's": 11.4, "moments_in_r²SCAN_μB": {"free Al": 1, "the slab that is left": 3.0}}, "trials_in_r²SCAN": [{"kick_eV": 14.7, "outcome": "Al comes clear, but would fall back", "after_fs": 117, "steps_calculated": 76, "highest_rise_Å": 4.8, "kinetic_energy_along_the_normal_eV": 0.31, "binding_that_remains_eV": 0.81, "spare_eV": -0.43, "gained_by_changes_of_spin_state_eV": 0.01, "drift_of_the_total_energy_%_of_the_kick": -0.5}, {"kick_eV": 15.51, "outcome": "Al leaves", "after_fs": 93, "steps_calculated": 70, "highest_rise_Å": 4.79, "kinetic_energy_along_the_normal_eV": 1.09, "binding_that_remains_eV": 0.78, "spare_eV": 0.36, "gained_by_changes_of_spin_state_eV": 0.01, "drift_of_the_total_energy_%_of_the_kick": -0.4}, {"kick_eV": 16.37, "outcome": "Al leaves", "after_fs": 80, "steps_calculated": 67, "highest_rise_Å": 4.73, "kinetic_energy_along_the_normal_eV": 1.85, "binding_that_remains_eV": 0.89, "spare_eV": 1.04, "gained_by_changes_of_spin_state_eV": 0.01, "drift_of_the_total_energy_%_of_the_kick": -0.5}, {"kick_eV": 18.45, "outcome": "Al leaves", "after_fs": 65, "steps_calculated": 64, "highest_rise_Å": 4.66, "kinetic_energy_along_the_normal_eV": 3.75, "binding_that_remains_eV": 1.07, "spare_eV": 2.78, "gained_by_changes_of_spin_state_eV": 0.01, "drift_of_the_total_energy_%_of_the_kick": -0.6}], "the_slowest_flight_that_left": {"about": "In r²SCAN, after the kick of 15.51 eV. The rise, the kinetic energy and the pull are along the normal, for the centre of mass of the kicked atoms with any ligands that hung on them, less any that have broken away. Their moment is that within the PAW spheres, which hold only part of it.", "columns": ["fs", "rise_Å", "kinetic_energy_eV", "the_cell's_potential_energy_eV", "pull_back_eV_per_Å", "moment_μB"], "rows": [[6.11, 0.57, 11.32, 1.98, 4.04, 0.0], [11.86, 1.06, 9.15, 4.35, 4.21, 0.17], [18.24, 1.55, 7.1, 6.29, 4.4, 0.2], [25.38, 2.02, 5.5, 7.63, 2.43, 0.02], [34.5, 2.56, 4.29, 8.73, 2.23, 0.01], [43.03, 3.0, 3.33, 9.72, 2.05, 0.01], [55.62, 3.56, 2.3, 10.5, 1.61, 0.01], [67.84, 4.02, 1.66, 11.07, 1.2, 0.01], [83.01, 4.5, 1.22, 11.75, 0.59, 0.05]], "hardest_pull_eV_per_Å": 4.87, "at_a_rise_of_Å": 0.9, "as_Al_comes_clear": {"angle_from_the_normal_deg": 51, "kinetic_energy_of_its_sideways_motion_eV": 1.69, "kinetic_energy_of_the_slab_eV": 0.97, "largest_move_of_an_atom_of_the_slab_Å": 0.53}}, "least_energy_of_a_particle_that_could_give_the_kick": {"about": "By the kinematics of one elastic head-on collision, from the r²SCAN threshold. They hold only for one direct hit from behind the atom, as by an electron that has crossed a thin foil, and aren't thresholds for a plasma's ions.", "an_ion_eV": {"He": 33.6, "Ne": 15.5, "Ar": 15.7, "Kr": 20.5, "Xe": 26.8}, "an_electron_keV": 161.0}, "tests_of_the_method": {"The frozen removal energy in r²SCAN on a shifted 2×2 mesh": {"eV": 11.77, "difference_eV": 0.04, "difference_%": 0.3}}, "structure": {"about": "In Å, with atoms counted from 0.", "cell": [[10.556, 0.0, 0.0], [-4.685, 8.773, 0.0], [0.0, 0.0, 22.9]], "symbols": ["Al", "Al", "Al", "Al", "Al", "Al", "N", "N", "N", "N", "N", "N", "Al", "Al", "Al", "Al", "Al", "Al", "N", "N", "N", "N", "N", "N", "Al", "Al", "Al", "Al", "Al", "Al", "N", "N", "N", "N", "N", "N", "Al", "Al", "Al", "Al", "Al", "Al", "N", "N", "N", "N", "N", "N", "Al", "Al", "Al", "Al", "Al", "Al", "N", "N", "N", "N", "N", "N", "Al", "Al", "Al", "Al", "Al", "Al", "N", "N", "N", "N", "N", "N", "Al", "Al", "Al", "Al", "Al", "Al", "N", "N", "N", "N", "N", "N", "Al", "Al", "Al", "Al", "Al", "Al", "N", "N", "N", "N", "N", "N"], "positions": [[4.044, 2.313, 2.201], [1.701, 6.699, 2.201], [6.782, 3.775, 2.202], [4.439, 8.161, 2.201], [-1.037, 5.237, 2.201], [1.306, 0.851, 2.201], [3.22, 3.856, 2.0], [0.877, 8.242, 2.0], [5.958, 5.318, 2.0], [8.3, 0.931, 2.001], [-1.861, 6.78, 2.0], [0.482, 2.393, 2.0], [4.313, 5.102, 2.763], [6.656, 0.716, 2.763], [-3.505, 6.564, 2.763], [-1.162, 2.178, 2.763], [-0.767, 8.026, 2.763], [1.576, 3.64, 2.763], [3.419, 6.777, 2.84], [5.762, 2.39, 2.84], [-4.399, 8.239, 2.84], [-2.057, 3.852, 2.84], [3.024, 0.928, 2.84], [0.681, 5.315, 2.84], [5.466, 2.944, 4.681], [3.124, 7.33, 4.68], [-2.352, 4.406, 4.681], [-0.01, 0.019, 4.68], [0.386, 5.868, 4.68], [2.728, 1.482, 4.68], [4.577, 4.608, 4.64], [6.92, 0.221, 4.64], [-3.241, 6.07, 4.64], [-0.898, 1.683, 4.64], [-0.503, 7.532, 4.64], [1.84, 3.146, 4.64], [5.673, 5.851, 5.512], [8.015, 1.465, 5.512], [-2.146, 7.314, 5.512], [0.197, 2.927, 5.512], [5.277, 0.003, 5.512], [2.934, 4.389, 5.512], [4.776, 7.529, 5.535], [7.119, 3.143, 5.536], [1.644, 0.218, 5.535], [-0.699, 4.605, 5.535], [4.381, 1.68, 5.535], [2.038, 6.067, 5.535], [6.844, 3.658, 7.347], [4.501, 8.045, 7.346], [-0.974, 5.121, 7.346], [1.368, 0.734, 7.346], [1.763, 6.583, 7.346], [4.106, 2.196, 7.346], [5.948, 5.335, 7.323], [8.291, 0.949, 7.323], [-1.87, 6.798, 7.322], [0.473, 2.411, 7.322], [0.868, 8.26, 7.322], [3.21, 3.873, 7.323], [-3.524, 6.6, 8.177], [-1.181, 2.213, 8.177], [-0.786, 8.062, 8.177], [1.557, 3.675, 8.177], [6.637, 0.751, 8.177], [4.294, 5.137, 8.177], [-4.412, 8.263, 8.218], [-2.069, 3.876, 8.218], [3.011, 0.952, 8.218], [0.668, 5.339, 8.218], [5.749, 2.414, 8.218], [3.406, 6.801, 8.218], [-2.334, 4.371, 10.095], [-4.676, 8.758, 10.095], [0.404, 5.834, 10.095], [2.746, 1.447, 10.095], [3.142, 7.296, 10.095], [5.485, 2.909, 10.095], [-3.228, 6.045, 10.016], [-0.885, 1.659, 10.016], [-0.49, 7.507, 10.016], [1.853, 3.121, 10.016], [6.933, 0.197, 10.016], [4.591, 4.583, 10.016], [-2.208, 7.43, 10.653], [0.135, 3.044, 10.653], [5.215, 0.119, 10.653], [2.872, 4.506, 10.653], [7.953, 1.581, 10.653], [5.61, 5.968, 10.653], [1.653, 0.201, 10.859], [-0.69, 4.588, 10.859], [4.391, 1.663, 10.859], [2.048, 6.05, 10.859], [7.129, 3.125, 10.859], [4.786, 7.512, 10.858]], "held_atoms": [0, 1, 2, 3, 4, 5, 6, 7, 8, 9, 10, 11, 12, 13, 14, 15, 16, 17, 18, 19, 20, 21, 22, 23, 24, 25, 26, 27, 28, 29, 30, 31, 32, 33, 34, 35, 36, 37, 38, 39, 40, 41, 42, 43, 44, 45, 46, 47], "kicked_atoms": [84], "direction_of_the_kick": [-0.42, 0.043, 0.906], "moves_of_over_0.2_Å_by_the_end_of_the_trial_at_15.51_eV": {"Al 73": [-0.03, -0.12, 0.22], "N 80": [0.25, 0.05, -0.13], "Al 84": [-3.19, 0.75, 4.79], "N 90": [-0.22, 0.23, 0.42], "N 95": [-0.11, -0.05, 0.23]}}, "run_times": ["r²SCAN relaxation in VASP (96 atoms): 232 s on 16 vCPUs (AMD EPYC).", "single point in VASP (r²SCAN), 8 runs (95 to 96 atoms): 63 to 1,704 s each on 16 vCPUs (AMD EPYC, Intel Xeon).", "single points of a free atom or molecule in VASP, in several spin states (r²SCAN) (1 atoms): 30 s on 16 vCPUs (AMD EPYC).", "a leg of a r²SCAN trajectory in VASP, 12 runs (96 atoms): 1,584 to 4,728 s each on 16 vCPUs (AMD EPYC, Intel Xeon).", "single points in VASP (r²SCAN, r²SCAN+rVV10, PBEsol, RPBE), 2 runs (95 to 96 atoms): 201 to 266 s each on 16 vCPUs (AMD EPYC).", "single points of a free atom or molecule in VASP, in several spin states (r²SCAN, r²SCAN+rVV10, PBEsol, RPBE) (1 atoms): 40 s on 16 vCPUs (AMD EPYC).", "r²SCAN single point in VASP, with Bader's charges by critic2 (96 atoms): 118 s on 16 vCPUs (Intel Xeon).", "single points in VASP (r²SCAN, HSE06), 2 runs (95 to 96 atoms): 364 to 716 s each on 16 vCPUs (AMD EPYC).", "single points of a free atom or molecule in VASP, in several spin states (r²SCAN, HSE06) (1 atoms): 40 s on 16 vCPUs (AMD EPYC)."]}